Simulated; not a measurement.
{"material": "amorphous P₅Se₇₀Te₂₅", "nominal_atomic_percent": {"P": 5.0, "Se": 70.0, "Te": 25.0}, "how_its_cells_were_made": "A learned potential (a NEP) cooled 6 melts of about 100 atoms (starting temperature 1200 K) at 0.7 K/ps, under 0.3 GPa, and another, PET-MAD, annealed them. VASP, in r²SCAN+rVV10 without spin, then relaxed each glass's atoms and volume at 0 K. The melts were cooled under a load, which was chosen to bring six trial glasses near their measured densities. So fast a quench leaves more disorder than a real glass has, and the composition may really crystallise or unmix.", "cells": 6, "density": {"method": "The volume that VASP's r²SCAN+rVV10 gave after the learned potential's quench.", "known_error": "It was about 4% under the measured density in 32 chalcogenide glasses and films.", "g_per_cm3": 4.64}, "thermal_conductivity": {"method": "Calculated by the harmonic theory of Allen and Feldman, in r²SCAN+rVV10 without spin, by our plane-wave PAW DFT code. That relaxed each cell's atoms again at its volume, to 0.003 eV/Å, and found its force constants by perturbation theory, at 300 eV and Γ. They were interpolated to 4×4×4 wavevectors, with the long-ranged forces of the Born charges. Those forces are left out in cells 2 and 4, and the levels there are smeared by 0.05 eV. A mode's diffusivity sums its couplings to the others by the heat flux, and we gave that sum's delta function a Gaussian's standard deviation of 0.3 to 0.33 meV, which is four spacings of the lower half of the modes. The modes have Bose–Einstein statistics, and the structure is frozen at every temperature. Anharmonicity, the long free paths of sound waves, any electrons' heat and a film's interfaces are left out.", "known_error": "It usually reads low, and it failed its check on changes. For about 35 chalcogenide glasses and films at room temperature, it gave a median of about 0.75 of the measured value, and 0.6 to 1.15 for eight in ten. Most bulk selenides read about 0.7, as did Ge₂Sb₂Te₅, the best-measured film, while one laboratory's films and two Te-rich glasses mostly read high. It followed the changes among bulk Ge–Ga–Se glasses, but among like tellurides it did worse than assuming none. Other temperatures are unchecked, and many such glasses soften or crystallise below 600 K.", "numerical_tests": "In tests on about ten chalcogenide cells, another k-point moved the value at 300 K by up to 4%, and the recommended 500 eV by about 1% at most. Leaving out the Born charges' forces lowered it by 2 to 6%. VASP's force constants, with our own sum, gave 7% more in one cell. Twice the atoms moved GeSe₂'s by −1 ± 3%.", "at_300_k_w_per_m_k": 0.136, "its_standard_error_over_the_cells": 0.003, "by_cell_at_300_k_w_per_m_k": {"1": 0.142, "2": 0.131, "3": 0.139, "4": 0.142, "5": 0.141, "6": 0.121}, "thermal_diffusivity_at_300_k_mm2_per_s": 0.109, "by_temperature_w_per_m_k": {"100 K": 0.128, "150 K": 0.133, "200 K": 0.135, "250 K": 0.135, "300 K": 0.136, "400 K": 0.136, "500 K": 0.137, "600 K": 0.137}, "notes_on_the_results": {"cautions": ["Cell 1: It had an imaginary mode of 3.5 cm⁻¹ at Γ, and was pushed along that and relaxed again.", "Cell 4: Its response to a field was very uneven, or off by over 10% by the program's estimate, so it was run again without the field."]}}, "minimum_thermal_conductivity": {"method": "Cahill and Pohl's formula, for comparison, with the speeds of sound from Voigt's averages of VASP's r²SCAN+rVV10 elastic constants. For those a learned potential proposed how the ions follow a strain.", "known_error": "It reads high. For about 35 chalcogenides, the value at 300 K was a median 1.3 times the measured one, and 1.1 to 2.1 for eight in ten. Such cells' Young's moduli average about 14% under the measured ones, so the speeds are probably a little low.", "longitudinal_and_transverse_speeds_km_per_s": [2.11, 1.1], "at_300_k_w_per_m_k": 0.24, "at_high_temperature_w_per_m_k": 0.24}, "thermodynamics": {"method": "Our harmonic sums over the same r²SCAN+rVV10 modes of our DFT code, at constant volume.", "known_error": "They weren't checked against measurements. They leave out anharmonicity, expansion, the glass transition and the configurational entropy.", "heat_capacity_j_per_g_k": {"100 K": 0.21, "150 K": 0.241, "200 K": 0.256, "250 K": 0.264, "300 K": 0.269, "400 K": 0.274, "500 K": 0.276, "600 K": 0.278}, "vibrational_entropy_at_300_k_j_per_k_and_mole_of_atoms": 45.4, "zero_point_energy_mev_per_atom": 23.6}, "vibrations": {"method": "Our sums over the same harmonic r²SCAN+rVV10 modes and Allen–Feldman diffusivities of our DFT code, with the cells pooled. A participation ratio is 1 where all atoms share a mode's energy equally.", "known_error": "They weren't checked against measurements. In four cells of various glasses, VASP's wavenumbers agreed within about 5 cm⁻¹ (root mean square). So small a cell describes the lowest band poorly, and overstates a localised mode's participation ratio.", "columns": ["per cent of the modes", "their mean diffusivity in mm²/s", "per cent of the conductivity at 300 K", "their mean participation ratio at Γ", "per cent of the infrared intensity at Γ, by the Born charges of cells 1, 3, 5 and 6"], "by_wavenumber_per_cm": {"0 to 50": [22.6, 0.261, 56.5, 0.47, 5.4], "50 to 100": [28.9, 0.124, 34.2, 0.41, 17.4], "100 to 150": [15.4, 0.045, 6.5, 0.2, 19.4], "150 to 200": [9.7, 0.015, 1.3, 0.08, 15.7], "200 to 250": [13.1, 0.011, 1.3, 0.08, 11.0], "250 to 300": [5.3, 0.003, 0.1, 0.04, 2.6], "300 to 350": [1.4, 0.001, 0.0, 0.02, 5.5], "350 to 400": [1.9, 0.002, 0.0, 0.02, 8.3], "400 to 450": [0.8, 0.005, 0.0, 0.02, 5.6], "450 to 500": [0.7, 0.005, 0.0, 0.02, 7.6], "500 to 550": [0.2, 0.001, 0.0, 0.01, 1.5]}}, "dielectric_response": {"method": "Perturbation theory in r²SCAN+rVV10 by our DFT code, on one shifted k-point, with the ions' part from the harmonic modes at Γ. One soft mode can dominate that part in a cell, so these are medians over cells 1, 3, 5 and 6.", "known_error": "These weren't checked against measurements, and defect levels in a quenched cell's gap can inflate them. In 99 chalcogenide cells the electronic constant was a median 6% above that of a method in VASP, and the static one 9%. In cell 5, the program warned that the k-points may be too few for this response.", "electronic_dielectric_constant": 10.1, "static_dielectric_constant": 18.3, "mean_born_charges_e": {"P": 2.01, "Se": -0.53, "Te": 1.1}}, "run_times": ["r²SCAN+rVV10 relaxation, perturbation theory with a field and Allen–Feldman sums in our DFT code, 5 runs (98 to 102 atoms): 1,053 to 3,737 s each on 16 vCPUs (AMD EPYC).", "r²SCAN+rVV10 relaxation, perturbation theory and Allen–Feldman sums in our DFT code, 2 runs (102 atoms): 2,814 to 3,031 s each on 16 vCPUs (AMD EPYC)."]}